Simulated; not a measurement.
{"formula": "Sr3VO6", "space_group": "Cmc2_1", "property": "a calculation that gave no result", "of": {"calculation": "the phonons' Boltzmann equation", "settings": {"functional": "r2SCAN", "temperature": 300, "grain": 100}}, "method": {"name": "the phonons' Boltzmann equation, for the crystal as relaxed in r²SCAN", "program": "dft"}, "notes": ["Those differ slightly, which adds to the error of any difference between the runs, and can by itself fail a check.", "The remaining notes are on the crystal's structure and ground state.", "Where the moments lie on non-metals, the gap in r²SCAN can be far narrower than a hybrid functional's.", "r²SCAN can choose the wrong magnetic order, or give one to a crystal that really has none."], "caution": "The crystal's structure or ground state is in some doubt; see the notes after the results.", "structure": {"cell": {"a": 9.893, "b": 12.388, "c": 5.439}, "sites": [["Sr", "4a", 0, 0.1039, 0], ["Sr", "8b", 0.1938, 0.3912, 0.0339], ["V", "4a", 0, 0.3047, 0.5765], ["O", "4a", 0, 0.2939, 0.2601], ["O", "4a", 0, 0.4353, 0.6798], ["O", "8b", 0.1382, 0.2445, 0.7071], ["O", "8b", 0.1626, 0.0091, 0.2682]], "relaxed_in": "r²SCAN", "starting_structure": "a calculated one from the Alexandria database"}, "ground_state": {"method": "r²SCAN", "program": "dft", "energy_above_hull_meV_per_atom": 79, "magnetic_order": "antiferromagnetic"}, "notes_on_the_results": {"notes": ["The conductivity isn't settled, since in 2 of the first 2 pairs of displaced supercells the electrons settled with other magnetic moments than the crystal's at rest.", "The remaining notes are on the crystal's structure and ground state.", "In its magnetic order, a distortion strains the crystal by up to 0.4% and shifts atoms by up to 0.08 Å, which is averaged out in the structure that is given."]}, "run_times": {"this_calculation": ["Drawing of randomly displaced supercells: 4 s on 4 vCPUs (AMD EPYC).", "r²SCAN single point, with its SCF unconverged, 3 runs (spin-polarised): from 15 min (120 atoms, 4 k-points) to 36 min (200 atoms, 2 k-points) on 16 vCPUs (AMD EPYC), summing to 79 min.", "r²SCAN single point, 3 runs (spin-polarised): from 42 min (120 atoms, 4 k-points) to 1.7 h (200 atoms, 2 k-points) on 32 vCPUs, summing to 3.2 h.", "r²SCAN single point (120 atoms, 4 k-points, spin-polarised): 76 s on 16 vCPUs (AMD EPYC).", "Together these used 124 vCPU-hours."]}}